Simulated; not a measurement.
{"formula": "K2V3MoF12", "space_group": "R-3m", "property": "magnetic ground state among collinear orders", "method": {"name": "r²SCAN+U (U = 1 eV on V and 2.7 eV on Mo)", "program": "dft", "known_error": "On oxides and halides with a U in our tests, it told rightly whether a magnet has a net moment or is an antiferromagnet in 158 of 184, missed measured ordered moments by 0.3 μB on average, and gave an order to 10 of 11 that really have none. Its competing phases and elements may have used any of our builds. Put on one zero, their energies agreed within 0.13 meV per atom in nine of ten, but about one magnetic run in fifty ended in another state."}, "notes": ["The moments are spins alone, and a site's is that within a sphere whose radius is about 0.4 of its atom's shortest bond. That holds only a third to three quarters of a 4d or 5d ion's spin.", "A label such as F2 counts that element's sites, in the structure's order.", "The polarisation is averaged over about 0.1 eV."], "caution": "Some of these results are doubtful; see the notes after them.", "values": {"magnetic_order": "ferromagnetic", "kind_of_order_is_decided_in_this_method": false, "net_moment_μB_per_formula_unit": 11.0, "magnetisation_T": 0.42, "site_moments_μB": {"V": 2.03, "Mo": 1.76, "F2": 0.04}, "spin_polarisation_at_fermi_level_percent": 100, "whole_band_gap_of_the_insulating_spin_eV": 7.32, "list_of_orders": [{"order": "parallel spins", "energy_meV_per_magnetic_atom": 0}, {"order": "spins opposed in none of the V–V pairs at 3.76 Å and half of the Mo–V pairs at 3.78 Å", "energy_meV_per_magnetic_atom": 0.7}, {"order": "Mo opposed to V (spins opposed in none of the V–V pairs at 3.76 Å and all of the Mo–V pairs at 3.78 Å)", "energy_meV_per_magnetic_atom": 1.2}]}, "structure": {"cell": {"a": 7.525, "c": 18.587}, "sites": [["K", "6c", 0, 0, 0.3174], ["V", "9d", 0.5, 0, 0.5], ["Mo", "3a", 0, 0, 0], ["F", "18h", 0.1225, 0.8775, 0.1923], ["F", "18h", 0.1345, 0.8655, 0.9417]], "relaxed_in": "r²SCAN+U (U = 1 eV on V and 2.7 eV on Mo)", "starting_structure": "a calculated one from the Alexandria database"}, "ground_state": {"method": "r²SCAN+U", "program": "dft", "energy_above_hull_meV_per_atom": 30}, "notes_on_the_results": {"notes": ["By their coarse meshes of k-points, the list's energies can be several meV off.", "The lowest calculated mixture of competing phases rests on the fitted energy of Mo, with which that metal's compounds are usually off by 0.1 eV for each of its atoms, and seldom by over 0.3. Alloys and other metal-rich compounds of Mo are left out in r²SCAN+U, and one of them might lower the mixture.", "The magnetic order is undecided, since the lowest states are too close to rank with confidence. One of them has opposed spins and no net moment, and the values are for another.", "This is the lowest state found from nine collinear starts. The list's distances and energies, per V or Mo atom, are from rougher runs with fewer k-points, on the structure relaxed from parallel spins. With the full k-points, and relaxed only where that promised a gain, the best other state lies 0.6 meV per V or Mo atom higher. The list leaves out further states, from +14.6 up.", "The electrons with a U may settle in several states, and this is the lowest that a search found in this cell.", "It is a half-metal, with its gap in the minority spin.", "The crystal comes out as a metal with its U, which suits insulators: a U favours moments, and an order of charges or orbitals that would open a gap can be missed."]}}